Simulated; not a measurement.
{"guest": "P", "face": "Pd(111)", "about": "P in place of Pd, from the face inwards. That bears on whether it gathers at the face of a growing film of Pd, or is buried in it.", "method": "Plane-wave PAW DFT in VASP 6.6.1, with its usual datasets at 450 eV. rev-vdW-DF2 made the structures, from the proposals of the learned potential PET-MAD. RPBE, BEEF-vdW and r²SCAN+rVV10 are single points on those, with all lengths scaled to each one's own lattice. The face is an ideal one, in a small cell with no other defect, and energies are electronic unless they say otherwise. The slab is Pd54, 11.3 Å thick with its lowest 18 atoms held, in a cell of 0.60 nm² by 24.8 Å. Its k-mesh is 3×3 for structures and 4×4 shifted for energies, which are extrapolated from a Gaussian smearing of 0.2 eV, and have a dipole correction. The slab's runs have no spin, and each state was tested for a magnet from one start in rev-vdW-DF2. Against rev-vdW-DF2's, lengths are +1.8% in RPBE, +1.8% in BEEF-vdW, -0.3% in r²SCAN+rVV10. The guest is counted from PH3 less 3/2 H2, in the gas, and the atom that it replaces from solid Pd.", "search": "One Pd atom was replaced in each of 3 of its planes. At each site, PET-MAD relaxed 32 starts up to 1.5 Å off the site, and DFT the lowest one or two that stayed within 2.4 Å of it and left the other atoms on theirs. Any structure in which whole planes of the film had slid was set aside, even if lower, since these values are for the unfaulted film. The guest may be lower between the atoms, on top of the face, or where a neighbour has filled the site, none of which is sought here, and nor is any barrier.", "known_errors": ["Our check against measurements, mostly quoted ones, had only lone atoms in pure metals, with no halogen and only two on a lattice site. It added the interstitials' zero-point energies. For the deepest H's energy against the enthalpy of solution in the bulk, in 14 cases (H), rev-vdW-DF2 was off by a mean 0.11 eV (24% of their mean size), and by 21% in the changes between them, which met our mark. The first figure is 42% in RPBE, 52% in BEEF-vdW and 23% in r²SCAN+rVV10. For the face's state against the deepest, beside the enthalpy of segregation, in 15 cases (C, S, Si and H), rev-vdW-DF2 was off by a mean 0.29 eV (23% of their mean size), and by 56% in the changes between them, which missed our mark. The first figure is 25% in RPBE, 25% in BEEF-vdW and 30% in r²SCAN+rVV10. Those on a lattice site were off by 0.70 eV (50%) and 0.75 eV (79%), against measurements that we had marked beforehand as weak.", "In random samples, the differences between a case's states and tops moved by a mean 0.01 eV (1% of their mean size) and at most 0.10 eV, in 174 cases, with two more k-points each way in rev-vdW-DF2. Lone atoms' formation energies then moved by a mean 0.01 eV (1% of their mean size) and at most 0.14 eV, in 171 cases. The Bader charges' grid wasn't tested.", "Our DFT code, a second code with its own datasets, differed on the energies between states and tops by a mean 0.02 eV (1% of their mean size) and at most 0.14 eV, in 122 cases, and in r²SCAN+rVV10 by a mean 0.02 eV (1% of their mean size) and at most 0.15 eV, in 122 cases. It didn't repeat the formation energies.", "On lattice sites, a larger slab moved those differences in rev-vdW-DF2 by a mean 0.11 eV (13% of their mean size) and at most 0.53 eV, in 18 cases, and the formation energies by a mean 0.09 eV (5% of their mean size) and at most 0.59 eV, in 20 cases.", "Between the atoms, a larger slab moved those differences in rev-vdW-DF2 by a mean 0.08 eV (4% of their mean size) and at most 0.37 eV, in 9 cases, and the formation energies by a mean 0.05 eV (4% of their mean size) and at most 0.20 eV, in 9 cases.", "With three times the starts, on the same potential, 1 of 119 states and 1 of 15 tops were new or over 0.05 eV lower."], "sites": [{"site_under_the_outermost_atoms_Å": 0.0, "the_guest_lies": "in the site", "formation_energy_eV": {"rev-vdW-DF2": -1.98, "RPBE": -1.46, "BEEF-vdW": -1.74, "r²SCAN+rVV10": -1.98, "range": "0.52 eV, 29% of their mean size", "signs": "agree"}, "energy_over_that_at_4.5_Å_eV": {"rev-vdW-DF2": -0.7, "RPBE": -0.65, "BEEF-vdW": -0.66, "r²SCAN+rVV10": -0.78, "range": "0.13 eV, 19% of their mean size", "signs": "agree"}, "in_rev-vdW-DF2": {"move_off_the_site_Å": 0.54, "height_over_the_clean_face's_outermost_atoms_Å": -0.42, "nearest_neighbours_Å": {"Pd": [2.33, 2.41, 2.42, 2.48, 2.49, 2.53]}, "bader_charge_e": 0.18, "largest_move_of_a_film_atom_Å": 0.25, "it_and_its_neighbours_Å": "P 0.00 0.00 -0.42; Pd -0.19 -1.35 -2.31; Pd 1.16 1.10 -2.23; Pd 1.17 -2.08 0.01; Pd 2.40 0.36 0.05; Pd -1.56 -1.89 0.02; Pd -1.55 1.04 -2.12"}}, {"site_under_the_outermost_atoms_Å": 2.3, "the_guest_lies": "beside or over the vacancy, rather than in it", "formation_energy_eV": {"rev-vdW-DF2": -1.51, "RPBE": -1.14, "BEEF-vdW": -1.37, "r²SCAN+rVV10": -1.53, "range": "0.39 eV, 28% of their mean size", "signs": "agree"}, "energy_over_that_at_4.5_Å_eV": {"rev-vdW-DF2": -0.23, "RPBE": -0.33, "BEEF-vdW": -0.29, "r²SCAN+rVV10": -0.33, "range": "0.10 eV, 34% of their mean size", "signs": "agree"}, "in_rev-vdW-DF2": {"move_off_the_site_Å": 0.97, "height_over_the_clean_face's_outermost_atoms_Å": -1.55, "nearest_neighbours_Å": {"Pd": [2.28, 2.32, 2.36, 2.36, 2.41, 2.46]}, "bader_charge_e": 0.38, "largest_move_of_a_film_atom_Å": 0.39, "it_and_its_neighbours_Å": "P 0.00 0.00 -1.55; Pd 0.28 1.26 0.33; Pd -1.06 1.95 -2.21; Pd 1.61 -1.14 -0.26; Pd -1.09 -1.24 0.14; Pd -2.26 -0.50 -2.24; Pd 1.64 1.71 -2.21"}}, {"site_under_the_outermost_atoms_Å": 4.5, "the_guest_lies": "in the site", "formation_energy_eV": {"rev-vdW-DF2": -1.28, "RPBE": -0.81, "BEEF-vdW": -1.08, "r²SCAN+rVV10": -1.2, "range": "0.47 eV, 43% of their mean size", "signs": "agree"}, "in_rev-vdW-DF2": {"move_off_the_site_Å": 0.59, "height_over_the_clean_face's_outermost_atoms_Å": -4.12, "nearest_neighbours_Å": {"Pd": [2.35, 2.4, 2.43, 2.52, 2.54, 2.55, 2.86]}, "bader_charge_e": 0.23, "largest_move_of_a_film_atom_Å": 0.2, "it_and_its_neighbours_Å": "P 0.00 0.00 -4.12; Pd -0.20 1.35 -2.20; Pd 1.16 2.07 -4.50; Pd 1.16 -1.10 -2.28; Pd 2.46 -0.34 -4.52; Pd -1.55 -1.05 -2.40; Pd -1.58 1.96 -4.51; Pd 1.08 0.43 -6.73"}}], "run_times": ["rev-vdW-DF2 single points on a crystal at several volumes in VASP (1 atoms): 374 s on 16 vCPUs (AMD EPYC).", "RPBE single points on a crystal at several volumes in VASP (1 atoms): 25 s on 16 vCPUs (AMD EPYC).", "BEEF-vdW single points on a crystal at several volumes in VASP (1 atoms): 225 s on 16 vCPUs (Intel Xeon).", "r²SCAN+rVV10 single points on a crystal at several volumes in VASP (1 atoms): 84 s on 16 vCPUs (AMD EPYC).", "a search with the learned potential PET-MAD, 4 runs (54 atoms): 36 to 58 s each on 16 vCPUs (AMD EPYC).", "rev-vdW-DF2 relaxation of a slab in VASP, with the learned potential PET-MAD choosing the steps, 7 runs (54 atoms): 638 to 2,064 s each on 16 vCPUs (AMD EPYC).", "rev-vdW-DF2 single point on a slab in VASP, with Bader's charges by critic2, 5 runs (54 atoms): 425 to 978 s each on 16 vCPUs (AMD EPYC, Intel Xeon).", "RPBE, BEEF-vdW and r²SCAN+rVV10 single points on a slab in VASP, 4 runs (54 atoms): 1,892 to 4,217 s each on 16 vCPUs (AMD EPYC).", "rev-vdW-DF2 test for spin in VASP, 4 runs (54 atoms): 1,376 to 2,460 s each on 16 vCPUs (AMD EPYC).", "rev-vdW-DF2 relaxation of a molecule, and its single points in four functionals, in VASP, 2 runs (2 to 4 atoms): 132 to 197 s each on 16 vCPUs (AMD EPYC)."]}